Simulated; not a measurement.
{"formula": "CaMoO4", "space_group": "I4_1/a", "property": "the band gap in LAK, TASK, mTASK or HLE17, semilocal stand-ins for a hybrid", "method": {"name": "a meta-GGA made for gaps, starting from the crystal as relaxed in r²SCAN", "program": "VASP 6.6.1", "settings": {"functional": "TASK"}, "run_in": "TASK", "in_general": "Each meta-GGA is self-consistent on the ground state's structure and magnetic order, without spin–orbit coupling. In our tests against measured gaps, mean errors for s–p semiconductors and wide-gap insulators were: TASK +0.1 and −0.5 eV, mTASK +0.4 and +0.5, LAK −0.2 and −2.4, HLE17 −0.3 and −1.7, and r²SCAN −0.6 and −2.5. All were low for oxides with empty d shells, and TASK averaged −0.7 in oxides and fluorides. VASP gives the levels, and our own scripts find the band edges. Any check in GPAW calls Libxc through a wrapper of our own for LAK and HLE17, and makes some of its PAW files afresh."}, "structure": {"origin_choice": 2, "cell": {"a": 5.226, "c": 11.383}, "sites": [["Ca", "4a", 0, 0.25, 0.125], ["Mo", "4b", 0, 0.25, 0.625], ["O", "16f", 0.1506, 0.0075, 0.7097]], "relaxed_in": "r²SCAN", "starting_structure": "a measured one from the Crystallography Open Database"}, "values": {"band_gap_in_TASK_in_eV": 4.22, "excess_of_the_least_direct_gap_over_the_band_gap_in_TASK_in_eV": 0}, "notes_on_the_results": {"notes": ["Band gap in TASK, by VASP, on the structure that r²SCAN gave: 4.22 eV, direct, at Γ.", "Band gap in r²SCAN itself, by our DFT code in the ground state: 3.80 eV, direct, at Γ."]}, "run_times": {"this_calculation": ["VASP, TASK ground state and band-edge search (12 atoms, 75 k-points): 2.5 min on 16 vCPUs (AMD EPYC)."]}}